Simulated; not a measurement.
{"formula": "Pd5Sn7", "space_group": "I4mm", "property": "orbital make-up of the electronic states", "method": {"name": "r²SCAN, with Löwdin's projections of the states", "program": "our DFT code", "known_error": "In our tests on 61 crystals, our DFT code and VASP agreed within 0.05 eV on a centre and 1 point on a share nine times in ten, but another choice of orbitals often changes a share by 10 to 60% of itself, and typically moves a centre by 0.1 eV, or by 0.3 for an early metal's d and 0.7 for a metal's p."}, "notes": ["Our DFT code projects the states on free atoms' orbitals, made orthogonal by Löwdin's method, and our own script averages over energy, so counts and shares are approximate.", "A shell's centre is the mean energy of the middle 80% of its filled states, over all its element's atoms, and its marks are the means around their 10% and 90% points. Its count includes its share of the bonds, so a formally empty shell has one too.", "Energies are from the Fermi level, and states are counted down to −12 eV, or −17 for Sn 5s and Sn 5p. A shell may have gaps between its marks, so its centre is a mean and needn't be a level. Weight in a distant band can pull a mark far out, and the centre too.", "Densities of states are of both spins, and are converged to about 5%, except beside narrow peaks and in dips. Those at the Fermi level are averaged over about 0.1 eV, so beside a steep edge they take in its tail.", "The rest of the states lies in shells that aren't named, such as most elements' outer s, or in no orbital, as between the atoms. Most metals' empty p shells aren't projected on, so their neighbours' counts and shares take in part of that weight.", "These states are calculated without spin–orbit coupling, which would split Sn 5p."], "values": {"filled_shells": {"Pd 4d": {"electrons_per_atom": 9.3, "centre_eV": -3.81, "lower_mark_eV": -5.4, "upper_mark_eV": -2.3}, "Sn 5s": {"electrons_per_atom": 1.5, "centre_eV": -7.56, "lower_mark_eV": -10.1, "upper_mark_eV": -2.0}, "Sn 5p": {"electrons_per_atom": 2.5, "centre_eV": -3.67, "lower_mark_eV": -7.7, "upper_mark_eV": -0.8}}, "states_at_the_fermi_level_per_eV_per_atom": 0.32, "mean_states_per_eV_per_atom_in_ranges_from_the_fermi_level": {"−1.5 to 0 eV": 0.36, "−0.3 to 0 eV": 0.3, "0 to 0.3 eV": 0.38, "0 to 1.5 eV": 0.4}, "shares_at_the_fermi_level_percent": {"Sn 5p": 55, "Pd 4d": 23, "Sn 5s": 17, "the rest": 5}, "states_at_the_fermi_level_per_eV_per_atom_of_its_element": {"Pd 4d": 0.18, "Sn 5s": 0.092, "Sn 5p": 0.3}}, "structure": {"cell": {"a": 8.735, "c": 6.632}, "sites": [["Pd", "2a", 0, 0, 0], ["Pd", "8d", 0.2445, 0, 0.3487], ["Sn", "2a", 0, 0, 0.6127], ["Sn", "4b", 0, 0.5, 0.1058], ["Sn", "8c", 0.2153, 0.2153, 0.0215]], "relaxed_in": "r²SCAN", "starting_structure": "a calculated one from the Alexandria database"}, "ground_state": {"method": "r²SCAN", "program": "our DFT code", "energy_above_hull_meV_per_atom": 47, "magnetic_order": "none"}, "notes_on_the_results": {"notes": ["Within 1.5 eV of the Fermi level the density of states, per eV and atom and averaged over about 0.1 eV, is highest (0.48) at +0.70 eV. Within 1.5 eV of the Fermi level it is lowest (0.29) at −0.65 eV."]}, "run_times": {"this_property": ["Our DFT code, r²SCAN single point with density of states (12 atoms, 7×7×7 k-mesh, 13×13×13 k-mesh for the density of states): 93 s on 16 vCPUs (Intel Xeon)."]}}